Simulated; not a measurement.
{"formula": "Ga", "space_group": "Cmcm", "property": "relaxed structure and formation energy", "method": {"name": "r²SCAN", "program": "dft", "known_error": "On elements in our tests, it missed measured volumes by 1.5% on average. Its competing phases and elements may have used one too. Put on one zero, their energies agreed within 0.13 meV per atom in nine of ten, but about one magnetic run in fifty ended in another state."}, "notes": ["A learned potential took the relaxation's first steps, and DFT finished it. No distortion of lower symmetry was looked for, except any that an order of spins or orbitals brings, so the crystal may be unstable against one.", "The hull is built from a list of measured and predicted phases of these elements, in the same method. Most of those were relaxed by a learned potential and then loosely by DFT, which in a few left the potential's cell as it was.", "The states at the Fermi level are averaged over about 0.1 eV.", "A real form can lie above another if it is made at high pressure or temperature. DFT can also misrank two forms, as r²SCAN puts rutile above anatase, and hcp Co above bcc."], "structure": {"cell": {"a": 2.74, "b": 7.944, "c": 3.332}, "sites": [["Ga", "4c", 0, 0.1338, 0.25]], "relaxed_in": "r²SCAN", "before_relaxation": {"source": "a measured one from the Crystallography Open Database", "space_group": "C2/c", "cell": {"a": 2.766, "b": 8.053, "c": 3.332, "beta": 92.02}, "sites": [["Ga", "4e", 0, 0.131, 0.25]]}}, "values": {"formation_energy_eV_per_atom": 0.081, "energy_above_hull_meV_per_atom": 81, "cohesive_energy_eV_per_atom": 2.76, "band_gap_eV": 0.0, "states_at_fermi_level_per_eV_per_atom": 0.31, "unenhanced_sommerfeld_coefficient_mJ_per_K2_per_mol_of_atoms": 0.72, "density_g_per_cm3": 6.39, "volume_Å3_per_atom": 18.13, "magnetic_order": "none", "dimensions_of_bonding": 3, "is_polar": false, "nearest_neighbours_Å": {"Ga–Ga": 2.7}, "neighbours": {"Ga": "8 Ga (2 at 2.70, 2 at 2.74 and 4 at 2.84 Å)"}}, "measured": ["Measured at 248 K, in space group C2/c: a = 2.766 Å, b = 8.053 Å, c = 3.332 Å and β = 92.02° (Bosio et al., Acta Crystallographica B, 1969; COD 9011089). The relaxed volume is 2.2% smaller. The relaxed crystal is more symmetric than the measured one: its cell's shape differs by strains of up to 2.1%, and its atoms are displaced by up to 0.02 Å.", "The measured melting point is 257 K, from the heat capacity, for the crystal whose published structure has space group C2/c (Campanini et al., arXiv:1803.06743, 2018).", "The measured electron–phonon coupling is 0.97, by tunnelling, for the crystal whose published structure has space group C2/c (quoted by Quan et al., arXiv:2104.10143, 2021).", "The measured superconducting critical temperature is 6.04 K, from the heat capacity, on a sample frozen from supercooled liquid, for the crystal whose published structure has space group C2/c (Campanini et al., arXiv:1803.06743, 2018).", "The measured Sommerfeld coefficient is 1.53 mJ/K² per mole of formula units, at a low temperature, from the heat capacity, on a sample frozen from supercooled liquid, for the crystal whose published structure has space group C2/c (Campanini et al., arXiv:1803.06743, 2018).", "Measured on Ga (Cmce): Sommerfeld coefficient 0.596 mJ/(K²·mol of atoms).", "Measured on Ga (Cmce): Sommerfeld coefficient 0.6 mJ/(K² mol of atoms).", "Measured on Ga (Cmce): cohesive energy 2.82 eV per atom (sublimation energy).", "Measured on Ga (Cmce): cohesive energy 276 kJ/mol (heat of atomization).", "Measured on Ga (alpha (A11), Cmce): density 5.91 g/cm³.", "Measured on Ga (Cmce): density 5.904 g/cm³ (near STP).", "Measured: volume 18.68 Å³/atom (257 K, diffraction)."], "notes_on_the_results": {"notes": ["The crystal's relaxation began in space group C2/c with 2 atoms in the primitive cell, and ended within 0.03 Å of the higher symmetry of space group Cmcm.", "The formation energy is relative to α-Ga.", "Another structure of this formula, a measured one (COD 9008085) in space group Cmce, lies 80 meV per atom below the crystal. That structure has a formation energy of 0.001 eV per atom and 19.2 Å³ per atom, and is listed with 4 atoms in its primitive cell. On its own mesh of k-points, that structure's gap is zero in r²SCAN.", "No moments survive from a start with parallel spins."]}, "run_times": {"relaxation_and_ground_state": ["r²SCAN single point (2 atoms, 240 k-points, spin-polarised): 6 s on 4 vCPUs (AMD EPYC).", "r²SCAN relaxation, 2 runs (2 atoms, 9 steps): 11 s (2,560 k-points) and 14 s (6,048 k-points) on 16 vCPUs (AMD EPYC).", "r²SCAN single point with band energies (2 atoms, 1,200 k-points, bands at 863 k-points): 8 s on 4 vCPUs (AMD EPYC).", "Together these used 7.6 vCPU-minutes."]}}